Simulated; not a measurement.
{"formula": "Cs3Mn2Br2Cl5", "space_group": "I4/mmm", "property": "magnetic ground state among collinear orders", "method": {"name": "r²SCAN+U+rVV10 (U = 1.7 eV on Mn)", "program": "dft", "known_error": "On oxides and halides with a U in our tests, it told rightly whether a magnet has a net moment or is an antiferromagnet in 158 of 184, missed measured ordered moments by 0.3 μB on average, and gave an order to 10 of 11 that really have none. Its competing phases and elements may have used any of our builds. Put on one zero, their energies agreed within 0.13 meV per atom in nine of ten, but about one magnetic run in fifty ended in another state."}, "notes": ["The moments are spins alone, and a site's is that within a sphere whose radius is about 0.4 of its atom's shortest bond.", "In our tests on five chlorides and bromides, the gap in r²SCAN with a U was up to 1.5 eV too narrow."], "caution": "Some of these results are doubtful; see the notes after them.", "values": {"magnetic_order": "antiferromagnetic", "kind_of_order_is_decided_in_this_method": true, "net_moment_μB_per_formula_unit": 0.0, "site_moments_μB": {"Mn": [4.49, -4.49]}, "list_of_orders": [{"order": "the ground state's order (spins opposed in all of the Mn–Mn pairs at 5.13 Å and half at 9.39 Å)", "energy_meV_per_magnetic_atom": -27}, {"order": "spins opposed in 4/5 of the Mn–Mn pairs at 5.13 Å and half at 9.39 Å", "energy_meV_per_magnetic_atom": -24}, {"order": "spins opposed in 3/5 of the Mn–Mn pairs at 5.13 Å and half at 9.39 Å", "energy_meV_per_magnetic_atom": -17.9}, {"order": "spins opposed in 2/5 of the Mn–Mn pairs at 5.13 Å and half at 9.39 Å", "energy_meV_per_magnetic_atom": -12.9}, {"order": "parallel spins", "energy_meV_per_magnetic_atom": 0}]}, "structure": {"cell": {"a": 5.135, "c": 27.563}, "sites": [["Cs", "2a", 0, 0, 0], ["Cs", "4e", 0, 0, 0.1789], ["Mn", "4e", 0, 0, 0.4071], ["Br", "4e", 0, 0, 0.3102], ["Cl", "2b", 0, 0, 0.5], ["Cl", "8g", 0, 0.5, 0.0909]], "relaxed_in": "r²SCAN+U+rVV10 (U = 1.7 eV on Mn)", "starting_structure": "a calculated one from the Alexandria database"}, "ground_state": {"method": "r²SCAN+U+rVV10", "program": "dft", "energy_above_hull_meV_per_atom": 0}, "notes_on_the_results": {"notes": ["By their coarse meshes of k-points, the list's energies can be several meV off.", "Spins are opposed in all of the Mn–Mn pairs at 5.13 Å and in none at 7.26 Å. The pairs that Cl bridges at over 140° are Mn–Cl–Mn at 5.13 Å (178 to 180°), all opposed.", "This is the lowest state found from eight collinear starts. The list's distances and energies, per Mn, are from rougher runs with fewer k-points, on the structure relaxed from parallel spins. With the full k-points, and relaxed only where that promised a gain, this state lies 27 meV per Mn below parallel spins. Relaxing this order promised next to no gain, so its structure is the one to which the parallel start relaxed. The list leaves out further states, from −6.5 up."]}}